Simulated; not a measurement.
{"title": "On LaCl₃(10-10), one La atom takes 1 PF₃", "sort": "ligand addition", "process": "A model of a step in thermal atomic layer etching. Materials and reagents are varied systematically, so this pair needn't be a known or workable etch.", "surface": "LaCl₃(10-10). The reacting atom is one of the top La atoms, chosen for its low coordination. It starts with 8 Cl as neighbours, of which no Cl is terminal.", "notation": "Each energy is that of its equation's right side less the left, so it's negative where energy is released. What isn't in square brackets is a gas.", "series": [{"series": "On chlorides, heavier halides and chlorinated surfaces, a metal atom takes 1 PF₃", "what_changes": "the surface", "here": "LaCl₃(10-10)"}, {"series": "On LaCl₃(10-10), one La atom takes 1 of a neutral base", "what_changes": "the ligand", "here": "PF₃"}, {"series": "On LaCl₃(10-10), one La atom takes one PF₃ after another", "what_changes": "their number", "here": 1}], "method": {"slab": "The slab was cut from the crystal, at r²SCAN+rVV10's lattice, as a stoichiometric and nonpolar one whose ending the learned potential PET-MAD chose. Both its sides were relaxed in r²SCAN+rVV10 before its lowest atoms were held. For this record DFT relaxed all but the 24 held atoms of the slab's 96 (La₂₄Cl₇₂), in a periodic cell of 14.92 by 15.09 Å at 60° (1.96 nm²) that is 32.5 Å high.", "dft": "Plane-wave PAW DFT in our DFT code, with a cutoff of 570 eV (around which the plane waves fade out), the Γ point alone, Gaussian smearing of 0.02 eV and a dipole correction. Each gas is one molecule in a box, at the same cutoff. Structures were converged on r²SCAN+rVV10's own forces, to 0.03 eV/Å unless a doubt says otherwise, by our optimiser, in which a learned potential only chooses the next point. Each energy is then a single point with a search for lower electronic states, magnetic ones included. The values in HSE06-D3(BJ), rev-vdW-DF2, RPBE and ωB97M-V are such single points on r²SCAN+rVV10's structures, and not those methods' own minima or saddles. RPBE has no dispersion term, so can put a state that dispersion binds, as it does a large adsorbed molecule, far too high.", "search": "Each changed surface was searched with the potential PET-MAD-S 1.6, learned from r²SCAN without spin, with D3(BJ) added, in 144 to 480 relaxations from random starts, short hot dynamics, ligands placed anew and hops of anions. Only forms in which every ligand is whole and bonded to the reacting atom, and no other metal atom has moved by over 1.6 Å, were counted. Those counts include a deeper search, from new starts and with more moves of anions, for the surface without its La atom and 3 Cl. The vacancy was also searched without the limit on moves, which gained 0.1 eV at most. Molecules' shapes and spins were searched with the learned potential OrbMol-v2. DFT relaxed the lowest one or few of each, and its own lowest is given. A lower form may exist.", "crystal": "The bulk crystal is LaCl₃ in the space group P6_3/m, relaxed in r²SCAN+rVV10, with a 4×4×5 mesh of k-points."}, "known_errors": ["This sort of step hasn't been checked against measurements on surfaces.", "A search with twice the effort and another seed led DFT to a form of one of the changed surfaces over 0.1 eV lower in 11 of 46 repeated cases (by up to 1.33 eV). Those repeats were made without any deeper search. On halides, slabs with 1.5 to 2.1 times the atoms changed 12 cases' energies by 0.076 eV on average (2.1% of their mean size), and by at most 0.22. VASP, on the same structures and where it found the same total moments, changed 26 cases' energies by 0.035 eV on average (1.3% of their mean size), and by at most 0.18. A finer k-mesh changed 24 cases' energies by 0.007 eV on average (0.2% of their mean size), and by at most 0.08.", "With two or more ligands on the atom, one search alone can miss a far lower form. ", "Molecules and crystals passed our check of the changes between like cases, against measured or tabulated enthalpies, which include the vibrations that these energies lack. r²SCAN+rVV10's mean errors, with their shares of the enthalpies' mean size, were 0.17 eV (5%) for 19 sublimations of halides, 0.10 eV (9%) for 13 gaseous dimers and adducts, 0.31 eV (33%) for 9 gas reactions that each exchange two to four F for Cl (half of it from InF₃ alone) and 0.33 eV (35%) for 4 reactions that form gaseous acetylacetonates. In the first two groups its values mostly lie above the enthalpies. On r²SCAN+rVV10's structures the four shares were 4, 8, 50 and 52% in HSE06-D3(BJ); 11, 10, 39 and 46% in rev-vdW-DF2; 43, 42, 41 and 53% in RPBE; 4, 5, 35 and 24% in ωB97M-V.", "Energies are electronic ones, extrapolated to no smearing, with no zero-point, thermal or entropy terms and no spin–orbit coupling. They hold for this slab and coverage, and the slab's size wasn't varied for this case.", "These are differences between minima. No barrier was calculated, nor any decomposition of the ligands, and each gas is the one written molecule, though some would condense or form larger ones."], "values": [{"quantity": "energy to take up the last ligand", "definition": "[the starting surface] + PF₃ → [the surface with 1 PF₃ on its La atom]", "eV": {"r²SCAN+rVV10": -0.55, "HSE06-D3(BJ)": -0.56, "rev-vdW-DF2": -0.4, "RPBE": 0.08, "ωB97M-V": -0.5}, "agreement": "The 4 methods with dispersion agree on the sign, and span 0.16 eV, or 29% of r²SCAN+rVV10's value. RPBE, without dispersion, has the opposite sign to r²SCAN+rVV10."}, {"quantity": "energy for the atom to leave with its ligands", "definition": "[the surface with 1 PF₃ on its La atom] → [the surface without its La atom and 3 Cl] + LaCl₃(PF₃)", "eV": {"r²SCAN+rVV10": 4.97, "HSE06-D3(BJ)": 5.19, "rev-vdW-DF2": 4.51, "RPBE": 2.04, "ωB97M-V": 5.54}, "agreement": "The 4 methods with dispersion agree on the sign, and span 1.03 eV, or 21% of r²SCAN+rVV10's value. RPBE, without dispersion, has the same sign as r²SCAN+rVV10."}, {"quantity": "energy for the atom to leave as its plain halide", "definition": "[the starting surface] → [the surface without its La atom and 3 Cl] + LaCl₃", "eV": {"r²SCAN+rVV10": 4.93, "HSE06-D3(BJ)": 5.1, "rev-vdW-DF2": 4.51, "RPBE": 2.21, "ωB97M-V": 5.44}, "agreement": "The 4 methods with dispersion agree on the sign, and span 0.93 eV, or 19% of r²SCAN+rVV10's value. RPBE, without dispersion, has the same sign as r²SCAN+rVV10."}, {"quantity": "energy of the whole removal from this site", "definition": "[the starting surface] + PF₃ → [the surface without its La atom and 3 Cl] + LaCl₃(PF₃)", "eV": {"r²SCAN+rVV10": 4.42, "HSE06-D3(BJ)": 4.63, "rev-vdW-DF2": 4.11, "RPBE": 2.12, "ωB97M-V": 5.03}, "agreement": "The 4 methods with dispersion agree on the sign, and span 0.92 eV, or 21% of r²SCAN+rVV10's value. RPBE, without dispersion, has the same sign as r²SCAN+rVV10."}, {"quantity": "energy of the whole removal from the bulk crystal", "definition": "[one La atom's share of the bulk crystal] + PF₃ → LaCl₃(PF₃)", "eV": {"r²SCAN+rVV10": 2.98, "HSE06-D3(BJ)": 3.18, "rev-vdW-DF2": 2.79, "RPBE": 1.4, "ωB97M-V": 3.39}, "agreement": "The 4 methods with dispersion agree on the sign, and span 0.60 eV, or 20% of r²SCAN+rVV10's value. RPBE, without dispersion, has the same sign as r²SCAN+rVV10."}], "states": {"about": "All of these are r²SCAN+rVV10's, unless a key names another method. An atom's number is its place in the cell, and a bonded neighbour is any atom within about 1.3 times the sum of the covalent radii. A slab's gap and edges are those of the whole thin slab at its k-points, surface states and underside included, so they aren't the material's own. Where a molecule has no bound empty level, its LUMO is a state of its box. The dipole is the whole cell's, and is positive where its positive end is on top. Numbers differ from state to state. Positions are those of the reacting atom, its ligands and their bonded neighbours, or of the atoms around a vacancy, with the vacuum along +z.", "each": [{"state": "the starting surface", "formula": "La₂₄Cl₇₂", "bonded_neighbours_Å": {"La22": "8 Cl at 2.87 to 3.00"}, "bonds_that_tie_it_to_the_surface_Å": {"La22": [2.87, 2.87, 2.89, 2.93, 2.95, 2.95, 3.0, 3.0]}, "bader_charges_e": {"La22": 2.14}, "gap_eV": {"r²SCAN+rVV10": 4.34, "HSE06-D3(BJ)": 5.71}, "band_edges_from_the_vacuum_eV": {"r²SCAN+rVV10": {"highest_filled": -8.01, "lowest_empty": -3.68}, "HSE06-D3(BJ)": {"highest_filled": -8.57, "lowest_empty": -2.87}}, "dipole_e_Å": -0.01, "positions_Å": "La22 11.19 1.09 16.20; Cl56 10.42 -1.09 14.37; Cl57 13.23 -1.09 16.48; Cl65 12.98 1.09 13.88; Cl75 10.42 3.28 14.37; Cl76 13.23 3.28 16.48; Cl77 8.31 1.09 15.90; Cl85 10.32 -1.09 17.85; Cl89 10.31 3.28 17.85"}, {"state": "the surface with 1 PF₃ on its La atom", "formula": "La₂₄PCl₇₂F₃", "bonded_neighbours_Å": {"La22": "8 Cl at 2.90 to 3.01, P97 3.19"}, "bonds_that_tie_it_to_the_surface_Å": {"La22": [2.9, 2.91, 2.91, 2.94, 2.97, 2.97, 3.01, 3.01]}, "ligands'_bonds_to_metal_atoms_Å": ["PF₃: P97–La22 3.19"], "rise_from_its_starting_place_Å": 0.03, "bader_charges_e": {"La22": 2.12, "P97": 2.47, "sum over the ligands": 0.03}, "gap_eV": {"r²SCAN+rVV10": 4.34, "HSE06-D3(BJ)": 5.71}, "band_edges_from_the_vacuum_eV": {"r²SCAN+rVV10": {"highest_filled": -7.98, "lowest_empty": -3.65}, "HSE06-D3(BJ)": {"highest_filled": -8.56, "lowest_empty": -2.85}}, "dipole_e_Å": 0.02, "positions_Å": "La22 11.19 1.09 16.23; Cl56 10.42 -1.10 14.38; Cl57 13.22 -1.12 16.47; Cl65 12.98 1.09 13.90; Cl75 10.42 3.29 14.38; Cl76 13.22 3.31 16.47; Cl77 8.31 1.09 15.91; Cl85 10.29 -1.14 17.87; Cl89 10.29 3.33 17.87; P97 12.38 1.09 19.20; F98 13.24 -0.10 19.71; F99 11.28 1.10 20.30; F100 13.26 2.27 19.71"}, {"state": "PF₃", "formula": "PF₃", "bader_charges_e": {"P1": 2.46}}, {"state": "the surface without its La atom and 3 Cl", "formula": "La₂₃Cl₆₉", "other_starts_relaxed_by_dft_lie_higher_by_eV": [0.01, 0.19, 0.56], "bonded_neighbours_Å": {"Cl55": "La13 2.77, La14 2.88", "Cl73": "La21 2.77, La20 2.88", "Cl63": "La17 2.80, La16 2.80", "Cl85": "La20 2.76, La16 2.98", "Cl81": "La14 2.76, La17 2.98", "La14": "Cl81 2.76, Cl54 2.85, Cl55 2.88, Cl59 2.89, Cl82 2.90, Cl56 2.90, Cl76 2.94", "La20": "Cl85 2.76, Cl61 2.85, Cl73 2.88, Cl84 2.89, Cl68 2.89, Cl70 2.90, Cl69 2.93", "La16": "9 Cl at 2.80 to 3.09"}, "gap_eV": {"r²SCAN+rVV10": 4.16, "HSE06-D3(BJ)": 5.48}, "dipole_e_Å": 0.16, "positions_Å": "La14 18.58 9.74 15.98; La16 22.20 16.32 14.21; La20 18.58 18.67 15.98; Cl55 17.50 12.23 15.02; Cl63 20.38 14.20 14.05; Cl73 17.50 16.18 15.02; Cl81 20.50 11.62 16.61; Cl85 20.50 16.79 16.61"}, {"state": "LaCl₃(PF₃)", "formula": "LaPCl₃F₃", "bonded_neighbours_Å": {"La1": "Cl2 2.59, Cl4 2.59, Cl3 2.59, P5 3.06"}, "bader_charges_e": {"La1": 2.01, "Cl2": -0.69, "Cl3": -0.69, "Cl4": -0.69, "P5": 2.48}, "homo_lumo_gap_eV": {"r²SCAN+rVV10": 4.89, "HSE06-D3(BJ)": 5.99}, "positions_Å": "La1 10.49 8.53 8.85; Cl2 10.20 10.68 10.28; Cl3 9.59 8.73 6.43; Cl4 9.84 6.34 10.06; P5 7.45 8.77 9.18; F6 6.85 8.75 10.62; F7 6.56 7.69 8.52; F8 6.75 10.05 8.64"}, {"state": "LaCl₃", "formula": "LaCl₃", "bonded_neighbours_Å": {"La1": "Cl3 2.58, Cl4 2.58, Cl2 2.58"}, "bader_charges_e": {"La1": 2.07, "Cl4": -0.69}}]}, "run_times": ["r²SCAN+rVV10 relaxation in our DFT code, with the learned potential PET-MAD choosing the steps, 10 runs (92 to 100 atoms): 38 to 117 s each on 16 vCPUs (AMD EPYC).", "r²SCAN+rVV10 single point in our DFT code, with a search for lower electronic states, 10 runs (92 to 100 atoms): 76 to 112 s each on 16 vCPUs (AMD EPYC).", "search for low forms with the learned potential PET-MAD and D3(BJ), 5 runs (92 to 100 atoms): 737 to 2,035 s each on 16 vCPUs (AMD EPYC, Intel Xeon).", "search for low forms with the learned potential PET-MAD and D3(BJ) (96 atoms): 1,406 s on 32 vCPUs (AMD EPYC).", "rev-vdW-DF2 single point in our DFT code, with a search for lower electronic states, 4 runs (92 to 100 atoms): 58 to 133 s each on 16 vCPUs (AMD EPYC).", "RPBE single point in our DFT code, with a search for lower electronic states, 4 runs (92 to 100 atoms): 40 to 159 s each on 16 vCPUs (AMD EPYC, Intel Xeon).", "HSE06-D3(BJ) single point in our DFT code, with a search for lower electronic states, 3 runs (92 to 96 atoms): 18 to 22 s each on one H200.", "ωB97M-V single point in our DFT code, with a search for lower electronic states, 2 runs (96 to 100 atoms): 46 to 56 s each on one H100.", "HSE06-D3(BJ) single point in our DFT code, with a search for lower electronic states (100 atoms): 20 s on one H100.", "search for a molecule's low forms with the learned potential OrbMol-v2, 3 runs (4 to 8 atoms): 12 to 20 s each on 8 vCPUs (AMD EPYC, Intel Xeon).", "r²SCAN+rVV10 relaxation of a molecule in our DFT code, with the learned potential OrbMol-v2 choosing the steps, 3 runs (4 to 8 atoms): 17 to 81 s each on 16 vCPUs (AMD EPYC, Intel Xeon).", "r²SCAN+rVV10 single point of a molecule in our DFT code, with a search for lower electronic states, 3 runs (4 to 8 atoms): 38 to 49 s each on 8 vCPUs (AMD EPYC).", "rev-vdW-DF2 single point of a molecule in our DFT code, with a search for lower electronic states, 3 runs (4 to 8 atoms): 18 to 37 s each on 8 vCPUs (AMD EPYC).", "RPBE single point of a molecule in our DFT code, with a search for lower electronic states, 3 runs (4 to 8 atoms): 12 to 22 s each on 8 vCPUs (AMD EPYC).", "HSE06-D3(BJ) single point of a molecule in our DFT code, with a search for lower electronic states, 2 runs (4 atoms): 23 to 31 s each on 8 vCPUs (AMD EPYC).", "ωB97M-V single point of a molecule in our DFT code, with a search for lower electronic states, 2 runs (4 atoms): 57 to 78 s each on 8 vCPUs (AMD EPYC).", "ωB97M-V single point in our DFT code, with a search for lower electronic states, 2 runs (92 atoms): 45 to 48 s each on one H200.", "HSE06-D3(BJ) single point of a molecule in our DFT code, with a search for lower electronic states (8 atoms): 14 s on one H100.", "ωB97M-V single point of a molecule in our DFT code, with a search for lower electronic states (8 atoms): 16 s on one H100.", "r²SCAN+rVV10 single point of the bulk crystal in our DFT code, with a search for lower electronic states (8 atoms): 7 s on 16 vCPUs (AMD EPYC).", "rev-vdW-DF2 single point of the bulk crystal in our DFT code, with a search for lower electronic states (8 atoms): 5 s on 16 vCPUs (AMD EPYC).", "RPBE single point of the bulk crystal in our DFT code, with a search for lower electronic states (8 atoms): 5 s on 16 vCPUs (AMD EPYC).", "HSE06-D3(BJ) single point of the bulk crystal in our DFT code, with a search for lower electronic states (8 atoms): 97 s on 16 vCPUs (AMD EPYC).", "ωB97M-V single point of the bulk crystal in our DFT code, with a search for lower electronic states (8 atoms): 18 s on one H200."]}